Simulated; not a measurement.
{"formula": "Ac2FeInO6", "space_group": "C2/m", "property": "band gap", "method": {"name": "HSE06, without phonons or spin–orbit coupling, but for the values that name the coupling", "program": "dft", "known_error": "In our tests on 44 magnetic insulators of 3d metals, HSE06 missed the measured gap, mostly an edge of absorption, by 0.7 eV on average, and was usually too wide."}, "notes": ["Whether the gap is direct is judged in the zone of the magnetic cell, which is twice as large as the crystal's primitive cell and folds its bands.", "Excitations within a partly filled d shell can absorb light far below this gap.", "That is with the moments along c, and is only an estimate, since a magnet's band edges may be other states in the two methods.", "The remaining notes are on the crystal's structure and ground state.", "r²SCAN+U can choose the wrong magnetic order, or give one to a crystal that really has none."], "structure": {"cell": {"a": 9.998, "b": 5.756, "c": 5.834, "beta": 125.22}, "sites": [["Fe", "2a", 0, 0, 0], ["In", "2d", 0, 0.5, 0.5], ["Ac", "4i", 0.2511, 0, 0.7601], ["O", "4i", 0.2422, 0, 0.3251], ["O", "8j", 0.0469, 0.2439, 0.8055]], "relaxed_in": "r²SCAN+U (U = 2.5 eV on Fe)", "starting_structure": "a calculated one from the Alexandria database"}, "values": {"band_gap_eV": 3.45, "gap_type": "direct", "least_direct_gap_eV": 3.45, "band_gap_with_spin_orbit_eV": 3.44, "sizes_of_the_largest_moments_within_atomic_spheres_μB": {"Fe": 4.04}}, "ground_state": {"method": "r²SCAN+U", "program": "dft", "energy_above_hull_meV_per_atom": 31, "band_gap_eV": 2.45, "band_gap_with_spin_orbit_eV": 2.44, "magnetic_order": "antiferromagnetic"}, "notes_on_the_results": {"notes": ["The gap with spin–orbit coupling is HSE06's, less the 0.01 eV that the coupling takes from the gap in r²SCAN+U on this structure."]}, "run_times": {"this_property": ["HSE06 single point with band energies (20 atoms, 24 k-points, bands at 5 k-points, spin-polarised): 54 s on 32 vCPUs (Intel Xeon)."]}}